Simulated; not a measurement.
{"formula": "Nb3O7F", "space_group": "Cmmm", "property": "effective masses", "method": {"name": "r²SCAN without spin–orbit coupling or phonons, as the bare bands' conductivity masses, averaged over each edge's carriers at 300 K", "program": "The DFT code and BoltzTraP2 26.3.1"}, "notes": ["A carrier's mass is the harmonic mean over directions.", "The distance to the next band is the least at one k-point, among the states within 0.1 eV of the edge.", "Values are capped at 50 mₑ. A heavier mass is only rough, and the interpolation's noise can make it far too light.", "Coordinates of k are in the reciprocal axes of the conventional cell.", "The remaining notes are on the crystal's structure and ground state.", "The gap in r²SCAN is typically 20 to 30% too narrow, by our tests."], "caution": "Some of these results are doubtful; see the notes after them.", "values": {"electron_mass_mₑ": 0.56, "electron_masses_by_direction_mₑ": {"along a": 0.26, "along c": 0.68, "along b": "over 50"}, "electron_density_of_states_mass_mₑ": 1.4, "effective_density_of_conduction_states_at_300_K_per_cm3": 4.3e+19, "conduction_bottom_at": "zone-boundary point k = (0, 1, 0)", "distance_to_the_next_conduction_band_eV": 0.57, "hole_mass_mₑ": 2.4, "hole_masses_by_direction_mₑ": {"along c": 1.5, "along a": 1.8, "along b": "over 50"}, "hole_density_of_states_mass_mₑ": 4.8, "effective_density_of_valence_states_at_300_K_per_cm3": 2.6e+20, "valence_top_at": "zone-boundary point k = (0.5, 0.5, 0.5)", "distance_to_the_next_valence_band_eV": 0.0}, "structure": {"cell": {"a": 3.836, "b": 20.79, "c": 3.923}, "sites": [["Nb", "2a", 0, 0, 0], ["Nb", "4i", 0, 0.184, 0], ["O", "2b", 0.5, 0, 0], ["O", "4i", 0, 0.0928, 0], ["O", "4i", 0, 0.2904, 0], ["O", "4j", 0, 0.1844, 0.5], ["F", "2d", 0, 0, 0.5]], "relaxed_in": "r²SCAN", "starting_structure": "a calculated one from the Materials Project"}, "ground_state": {"method": "r²SCAN", "program": "dft", "energy_above_hull_meV_per_atom": 76, "magnetic_order": "none"}, "notes_on_the_results": {"notes": ["Electrons, whose edge lies at the zone-boundary point k = (0, 1, 0): 0.26 mₑ along a, 0.68 along c and over 100000 along b, with a harmonic mean of 0.56. Their density-of-states mass, with all bands and valleys, is 1.43 mₑ. At the edge's own wavevector, the next band lies 0.75 eV higher. Among the states within 0.1 eV of the edge, that vertical distance falls to about 0.57 eV.", "Holes, whose edge lies at the zone-boundary point k = (0.5, 0.5, 0.5): 1.48 mₑ along c, 1.83 along a and 170 along b, with a harmonic mean of 2.44. Their density-of-states mass, with all bands and valleys, is 4.79 mₑ. At the edge's own wavevector, the next band lies 0.01 eV lower. Among the states within 0.1 eV of the edge, that vertical distance falls to zero.", "The gap of these bands, 1.27 eV, is well under HSE06's with spin–orbit coupling, 2.21, so a light band's mass is probably too light.", "The remaining notes are on the crystal's structure and ground state.", "Another structure of this formula, one built by analogy with a form of Np₃O₇F, in space group Cm, lies 75 meV per atom below the crystal."], "on_the_method": {"known_error": "These bands' gap is far from HSE06's, which our tests don't cover, and a light band's mass can then be off by a factor of two or more."}}, "run_times": {"this_property": ["r²SCAN single point with band energies, 2 runs (11 atoms, 60 k-points): 6 s (bands at 2 k-points) and 11 s (bands at 85 k-points) on 4 vCPUs (AMD EPYC).", "r²SCAN single point with band energies, 4 runs (11 atoms, 60 k-points): from 5 s (bands at 148 k-points) to 7 s (bands at 320 k-points) on 16 vCPUs, summing to 23 s.", "BoltzTraP2, band interpolation and Boltzmann transport (11 atoms, 3 bands, 403 irreducible k-points): 8 s on 4 vCPUs (AMD EPYC).", "Together these used 7.8 vCPU-minutes."]}}